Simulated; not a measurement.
{"formula": "Li2Mg2NiPtIn2", "space_group": "P-4m2", "property": "orbital make-up of the electronic states", "method": {"name": "r²SCAN, with Löwdin's projections of the states", "program": "our DFT code", "known_error": "In our tests on 61 crystals, our DFT code and VASP agreed within 0.05 eV on a centre and 1 point on a share nine times in ten, but another choice of orbitals often changes a share by 10 to 60% of itself, and typically moves a centre by 0.1 eV, or by 0.3 for an early metal's d and 0.7 for a metal's p."}, "notes": ["Our DFT code projects the states on free atoms' orbitals, made orthogonal by Löwdin's method, and our own script averages over energy, so counts and shares are approximate.", "A shell's centre is the mean energy of the middle 80% of its filled states, over all its element's atoms, and its marks are the means around their 10% and 90% points. Its count includes its share of the bonds, so a formally empty shell has one too.", "Energies are from the Fermi level, and states are counted down to −12 eV, or −17 for In 5s and In 5p. A shell may have gaps between its marks, so its centre is a mean and needn't be a level. Weight in a distant band can pull a mark far out, and the centre too.", "Densities of states are of both spins, and are converged to about 5%, except beside narrow peaks and in dips. Those at the Fermi level are averaged over about 0.1 eV, so beside a steep edge they take in its tail.", "The rest of the states lies in shells that aren't named, such as most elements' outer s, or in no orbital, as between the atoms. Most metals' empty p shells aren't projected on, so their neighbours' counts and shares take in part of that weight.", "These states are calculated without spin–orbit coupling, which would split In 5p and Pt 5d."], "values": {"filled_shells": {"Ni 3d": {"electrons_per_atom": 9.0, "centre_eV": -1.5, "lower_mark_eV": -2.2, "upper_mark_eV": -0.8}, "Pt 5d": {"electrons_per_atom": 9.3, "centre_eV": -3.37, "lower_mark_eV": -4.4, "upper_mark_eV": -2.0}, "In 5s": {"electrons_per_atom": 1.4, "centre_eV": -6.09, "lower_mark_eV": -7.9, "upper_mark_eV": -2.3}, "In 5p": {"electrons_per_atom": 3.0, "centre_eV": -2.71, "lower_mark_eV": -5.3, "upper_mark_eV": -0.5}}, "states_at_the_fermi_level_per_eV_per_atom": 0.34, "mean_states_per_eV_per_atom_in_ranges_from_the_fermi_level": {"−1.5 to 0 eV": 0.6, "−0.3 to 0 eV": 0.38, "0 to 0.3 eV": 0.32, "0 to 1.5 eV": 0.25}, "shares_at_the_fermi_level_percent": {"In 5p": 47, "Ni 3d": 21, "Pt 5d": 8, "In 5s": 4, "the rest": 21}, "states_at_the_fermi_level_per_eV_per_atom_of_its_element": {"Ni 3d": 0.56, "Pt 5d": 0.22, "In 5s": 0.052, "In 5p": 0.63}}, "structure": {"cell": {"a": 4.5, "c": 6.383}, "sites": [["Li", "1a", 0, 0, 0], ["Li", "1c", 0.5, 0.5, 0.5], ["Mg", "2g", 0, 0.5, 0.2502], ["Ni", "1b", 0.5, 0.5, 0], ["Pt", "1d", 0, 0, 0.5], ["In", "2g", 0, 0.5, 0.7634]], "relaxed_in": "r²SCAN", "starting_structure": "a calculated one from the Open Quantum Materials Database"}, "ground_state": {"method": "r²SCAN", "program": "our DFT code", "energy_above_hull_meV_per_atom": 5, "magnetic_order": "none"}, "notes_on_the_results": {"notes": ["Within 1.5 eV of the Fermi level the density of states, per eV and atom and averaged over about 0.1 eV, is highest (1.74) at the lower end of that range. Within 1.5 eV of the Fermi level it is lowest (0.16) at the upper end of that range."]}, "run_times": {"this_property": ["Our DFT code, r²SCAN single point with density of states (8 atoms, 384 k-points, 2,475-point k-mesh for the density of states): 75 s on 16 vCPUs (Intel Xeon)."]}}